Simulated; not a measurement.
{"material": "amorphous Nb₀.₆Si₀.₄O₂.₃ on GaN", "family": "amorphous insulators on GaN and silicon carbide", "design": {"channel": "GaN", "host": "Nb", "guest": "Si", "share": 0.4, "nitrogen": 0}, "what": "one periodic stack of amorphous Nb₀.₆Si₀.₄O₂.₃ and GaN(0001), with two interfaces", "formula": "Ga120Nb20H18N120O85Si13", "method": "Quenched from the melt with the learned potential PET-MAD, and partly relaxed in r²SCAN with the channel's inner planes held. The barriers use this stack's line-up, HSE06 edges for the channel, and dielectric-dependent PBE0 edges for the vibrating glass. The channel is two mirrored halves, whose backs are capped with hydrogen and face each other across a gap.", "check_against_measurements": {"summary": "Barriers for holes were compared with 18 photoemission values from three groups, mostly of simple oxides on GaN. A change of insulator within one group's values was 0.63 eV off, against 1.03 eV for predicting no change, but among the metal oxides alone it was hardly better than predicting no change. Barriers for electrons failed the same check (1.6 eV off, no better than no change), and oxynitrides, the interface's own dipole and the other properties are unchecked.", "properties": {"barrier for holes": {"bar": "missed, with an error in a change of 0.63 eV, where 0.5 was allowed and predicting no change gives 1.03", "least_change_taken_as_resolved": "0.65 eV"}}, "failed": {"barrier for electrons": "an error in a change of 1.63 eV, against a bar of 0.50 and 1.60 for predicting no change"}}, "known_limit": "Against 12 measured cases on GaN and SiC, ten of this method's conduction edges were within about 0.8 eV, as often high as low. MgO's was about 3 eV too low, and that of an oxide of Al and Ti 1.5 eV too high. So a change in the barrier for electrons between insulators was no better than predicting none.", "caveats": ["By our own rule, a cell is partly crystallised if its cations' strongest Bragg peak is over half a perfect crystal's. Glassy ones have 0.15 to 0.4 of it, and some lie between.", "The hybrid's gaps of these glasses can miss those of real films by about 2 eV either way. Silica's is 9.9 eV against a measured 8.9 (Afanas'ev and Stesmans, 2000), and MgO's barriers on GaN are 2.3 eV for holes and 0.1 for electrons, against a measured 1.2 and 2.8 (Supardan and colleagues, 2019)."], "quench_ps": 13.8, "partly_crystallised": false, "strongest_bragg_peak_of_the_cations": 0.259, "barriers_ev": {"electrons": 1.515, "holes": 1.47}, "r2scan_gap_at_one_k_point_ev": 1.979, "largest_force_left_ev_angstrom": 0.428, "structure_from_learned_potential": {"lattice_angstrom": [[9.567, 5.524, 0.0], [-9.567, 5.524, 0.0], [0.0, 0.0, 47.71]], "sites_fractional": [["Ga", 0.0028, 0.5083, 0.5855], ["Ga", 0.1726, 0.8413, 0.5879], ["Ga", 0.0032, 0.0097, 0.5853], ["Ga", 0.17, 0.338, 0.5884], ["Ga", 0.3401, 0.6726, 0.5876], ["Ga", 0.3354, 0.1755, 0.5876], ["Ga", 0.5074, 0.5087, 0.5936], ["Ga", 0.6724, 0.8385, 0.5865], ["Ga", 0.5066, 0.0042, 0.5881], ["Ga", 0.6676, 0.3351, 0.5894], ["Ga", 0.8369, 0.6737, 0.5871], ["Ga", 0.8345, 0.1731, 0.5893], ["N", 0.173, 0.6746, 0.5747], ["N", 0.3406, 0.0085, 0.5756], ["N", 0.1696, 0.1746, 0.5733], ["N", 0.3396, 0.5036, 0.5765], ["N", 0.5043, 0.8389, 0.5735], ["N", 0.5057, 0.3431, 0.5762], ["N", 0.6683, 0.669, 0.5749], ["N", 0.8358, 0.0095, 0.5743], ["N", 0.6701, 0.1717, 0.5747], ["N", 0.8322, 0.5033, 0.575], ["N", 0.0053, 0.8404, 0.5736], ["N", 0.0019, 0.3379, 0.5745], ["Ga", 0.1682, 0.6682, 0.5335], ["Ga", 0.3348, 0.0015, 0.5341], ["Ga", 0.1673, 0.1681, 0.5331], ["Ga", 0.3352, 0.5002, 0.5348], ["Ga", 0.5006, 0.8343, 0.5333], ["Ga", 0.5015, 0.336, 0.5348], ["Ga", 0.6657, 0.6657, 0.5341], ["Ga", 0.8332, 0.0016, 0.5334], ["Ga", 0.6674, 0.1674, 0.5339], ["Ga", 0.8321, 0.4998, 0.5337], ["Ga", 0.0007, 0.8339, 0.5332], ["Ga", 1.0, 0.3328, 0.5338], ["N", 0.0, 0.5, 0.5202], ["N", 0.1667, 0.8333, 0.5202], ["N", 0.0, 0.0, 0.5202], ["N", 0.1667, 0.3333, 0.5202], ["N", 0.3333, 0.6667, 0.5202], ["N", 0.3333, 0.1667, 0.5202], ["N", 0.5, 0.5, 0.5202], ["N", 0.6667, 0.8333, 0.5202], ["N", 0.5, 0.0, 0.5202], ["N", 0.6667, 0.3333, 0.5202], ["N", 0.8333, 0.6667, 0.5202], ["N", 0.8333, 0.1667, 0.5202], ["Ga", 0.0, 0.5, 0.4792], ["Ga", 0.1667, 0.8333, 0.4792], ["Ga", 0.0, 0.0, 0.4792], ["Ga", 0.1667, 0.3333, 0.4792], ["Ga", 0.3333, 0.6667, 0.4792], ["Ga", 0.3333, 0.1667, 0.4792], ["Ga", 0.5, 0.5, 0.4792], ["Ga", 0.6667, 0.8333, 0.4792], ["Ga", 0.5, 0.0, 0.4792], ["Ga", 0.6667, 0.3333, 0.4792], ["Ga", 0.8333, 0.6667, 0.4792], ["Ga", 0.8333, 0.1667, 0.4792], ["N", 0.1667, 0.6667, 0.4658], ["N", 0.3333, 1.0, 0.4658], ["N", 0.1667, 0.1667, 0.4658], ["N", 0.3333, 0.5, 0.4658], ["N", 0.5, 0.8333, 0.4658], ["N", 0.5, 0.3333, 0.4658], ["N", 0.6667, 0.6667, 0.4658], ["N", 0.8333, 1.0, 0.4658], ["N", 0.6667, 0.1667, 0.4658], ["N", 0.8333, 0.5, 0.4658], ["N", 0.0, 0.8333, 0.4658], ["N", 1.0, 0.3333, 0.4658], ["Ga", 0.1667, 0.6667, 0.4248], ["Ga", 0.3333, 1.0, 0.4248], ["Ga", 0.1667, 0.1667, 0.4248], ["Ga", 0.3333, 0.5, 0.4248], ["Ga", 0.5, 0.8333, 0.4248], ["Ga", 0.5, 0.3333, 0.4248], ["Ga", 0.6667, 0.6667, 0.4248], ["Ga", 0.8333, 1.0, 0.4248], ["Ga", 0.6667, 0.1667, 0.4248], ["Ga", 0.8333, 0.5, 0.4248], ["Ga", 0.0, 0.8333, 0.4248], ["Ga", 1.0, 0.3333, 0.4248], ["N", 0.0, 0.5, 0.4114], ["N", 0.1667, 0.8333, 0.4114], ["N", 0.0, 0.0, 0.4114], ["N", 0.1667, 0.3333, 0.4114], ["N", 0.3333, 0.6667, 0.4114], ["N", 0.3333, 0.1667, 0.4114], ["N", 0.5, 0.5, 0.4114], ["N", 0.6667, 0.8333, 0.4114], ["N", 0.5, 0.0, 0.4114], ["N", 0.6667, 0.3333, 0.4114], ["N", 0.8333, 0.6667, 0.4114], ["N", 0.8333, 0.1667, 0.4114], ["Ga", 0.0, 0.5, 0.3703], ["Ga", 0.1667, 0.8333, 0.3703], ["Ga", 0.0, 0.0, 0.3703], ["Ga", 0.1667, 0.3333, 0.3703], ["Ga", 0.3333, 0.6667, 0.3703], ["Ga", 0.3333, 0.1667, 0.3703], ["Ga", 0.5, 0.5, 0.3703], ["Ga", 0.6667, 0.8333, 0.3703], ["Ga", 0.5, 0.0, 0.3703], ["Ga", 0.6667, 0.3333, 0.3703], ["Ga", 0.8333, 0.6667, 0.3703], ["Ga", 0.8333, 0.1667, 0.3703], ["N", 0.1667, 0.6667, 0.3569], ["N", 0.3333, 1.0, 0.3569], ["N", 0.1667, 0.1667, 0.3569], ["N", 0.3333, 0.5, 0.3569], ["N", 0.5, 0.8333, 0.3569], ["N", 0.5, 0.3333, 0.3569], ["N", 0.6667, 0.6667, 0.3569], ["N", 0.8333, 1.0, 0.3569], ["N", 0.6667, 0.1667, 0.3569], ["N", 0.8333, 0.5, 0.3569], ["N", 0.0, 0.8333, 0.3569], ["N", 1.0, 0.3333, 0.3569], ["H", 0.3333, 1.0, 0.3355], ["H", 0.1667, 0.1667, 0.3355], ["H", 0.3333, 0.5, 0.3355], ["H", 0.5, 0.8333, 0.3355], ["H", 0.6667, 0.6667, 0.3355], ["H", 0.6667, 0.1667, 0.3355], ["H", 0.8333, 0.5, 0.3355], ["H", 0.0, 0.8333, 0.3355], ["H", 1.0, 0.3333, 0.3355], ["Ga", 0.9935, 0.495, 0.9986], ["Ga", 0.1571, 0.8279, 0.9996], ["Ga", 0.999, 0.9978, 0.0014], ["Ga", 0.1652, 0.3287, 0.0021], ["Ga", 0.3239, 0.6606, 0.0004], ["Ga", 0.3346, 0.1661, 0.0018], ["Ga", 0.4956, 0.4994, 0.0017], ["Ga", 0.6613, 0.8344, 0.0003], ["Ga", 0.4938, 0.9951, 0.0005], ["Ga", 0.6663, 0.3316, 0.9985], ["Ga", 0.826, 0.6703, 0.9977], ["Ga", 0.8287, 0.1635, 0.0051], ["N", 0.1579, 0.6622, 0.0131], ["N", 0.3264, 0.9942, 0.0132], ["N", 0.1674, 0.1645, 0.0142], ["N", 0.3297, 0.4977, 0.0143], ["N", 0.4918, 0.8276, 0.0135], ["N", 0.5027, 0.3358, 0.0134], ["N", 0.6621, 0.6677, 0.0135], ["N", 0.8306, 0.9958, 0.0142], ["N", 0.6586, 0.1639, 0.0144], ["N", 0.8304, 0.5031, 0.0112], ["N", 0.9921, 0.8279, 0.0138], ["N", 0.9984, 0.3321, 0.0143], ["Ga", 0.1653, 0.6661, 0.0541], ["Ga", 0.3321, 0.9985, 0.0543], ["Ga", 0.1669, 0.1663, 0.055], ["Ga", 0.3334, 0.5003, 0.0549], ["Ga", 0.499, 0.8324, 0.0544], ["Ga", 0.5013, 0.3341, 0.0545], ["Ga", 0.6671, 0.6672, 0.0543], ["Ga", 0.833, 0.9983, 0.0551], ["Ga", 0.6644, 0.1666, 0.055], ["Ga", 0.8333, 0.5011, 0.0533], ["Ga", 0.9987, 0.8317, 0.0543], ["Ga", 0.0007, 0.3346, 0.0551], ["N", 0.0, 0.5, 0.0679], ["N", 0.1667, 0.8333, 0.0679], ["N", 0.0, 0.0, 0.0679], ["N", 0.1667, 0.3333, 0.0679], ["N", 0.3333, 0.6667, 0.0679], ["N", 0.3333, 0.1667, 0.0679], ["N", 0.5, 0.5, 0.0679], ["N", 0.6667, 0.8333, 0.0679], ["N", 0.5, 0.0, 0.0679], ["N", 0.6667, 0.3333, 0.0679], ["N", 0.8333, 0.6667, 0.0679], ["N", 0.8333, 0.1667, 0.0679], ["Ga", 0.0, 0.5, 0.1089], ["Ga", 0.1667, 0.8333, 0.1089], ["Ga", 0.0, 0.0, 0.1089], ["Ga", 0.1667, 0.3333, 0.1089], ["Ga", 0.3333, 0.6667, 0.1089], ["Ga", 0.3333, 0.1667, 0.1089], ["Ga", 0.5, 0.5, 0.1089], ["Ga", 0.6667, 0.8333, 0.1089], ["Ga", 0.5, 0.0, 0.1089], ["Ga", 0.6667, 0.3333, 0.1089], ["Ga", 0.8333, 0.6667, 0.1089], ["Ga", 0.8333, 0.1667, 0.1089], ["N", 0.1667, 0.6667, 0.1223], ["N", 0.3333, 1.0, 0.1223], ["N", 0.1667, 0.1667, 0.1223], ["N", 0.3333, 0.5, 0.1223], ["N", 0.5, 0.8333, 0.1223], ["N", 0.5, 0.3333, 0.1223], ["N", 0.6667, 0.6667, 0.1223], ["N", 0.8333, 1.0, 0.1223], ["N", 0.6667, 0.1667, 0.1223], ["N", 0.8333, 0.5, 0.1223], ["N", 0.0, 0.8333, 0.1223], ["N", 1.0, 0.3333, 0.1223], ["Ga", 0.1667, 0.6667, 0.1633], ["Ga", 0.3333, 1.0, 0.1633], ["Ga", 0.1667, 0.1667, 0.1633], ["Ga", 0.3333, 0.5, 0.1633], ["Ga", 0.5, 0.8333, 0.1633], ["Ga", 0.5, 0.3333, 0.1633], ["Ga", 0.6667, 0.6667, 0.1633], ["Ga", 0.8333, 1.0, 0.1633], ["Ga", 0.6667, 0.1667, 0.1633], ["Ga", 0.8333, 0.5, 0.1633], ["Ga", 0.0, 0.8333, 0.1633], ["Ga", 1.0, 0.3333, 0.1633], ["N", 0.0, 0.5, 0.1767], ["N", 0.1667, 0.8333, 0.1767], ["N", 0.0, 0.0, 0.1767], ["N", 0.1667, 0.3333, 0.1767], ["N", 0.3333, 0.6667, 0.1767], ["N", 0.3333, 0.1667, 0.1767], ["N", 0.5, 0.5, 0.1767], ["N", 0.6667, 0.8333, 0.1767], ["N", 0.5, 0.0, 0.1767], ["N", 0.6667, 0.3333, 0.1767], ["N", 0.8333, 0.6667, 0.1767], ["N", 0.8333, 0.1667, 0.1767], ["Ga", 0.0, 0.5, 0.2177], ["Ga", 0.1667, 0.8333, 0.2177], ["Ga", 0.0, 0.0, 0.2177], ["Ga", 0.1667, 0.3333, 0.2177], ["Ga", 0.3333, 0.6667, 0.2177], ["Ga", 0.3333, 0.1667, 0.2177], ["Ga", 0.5, 0.5, 0.2177], ["Ga", 0.6667, 0.8333, 0.2177], ["Ga", 0.5, 0.0, 0.2177], ["Ga", 0.6667, 0.3333, 0.2177], ["Ga", 0.8333, 0.6667, 0.2177], ["Ga", 0.8333, 0.1667, 0.2177], ["N", 0.1667, 0.6667, 0.2312], ["N", 0.3333, 1.0, 0.2312], ["N", 0.1667, 0.1667, 0.2312], ["N", 0.3333, 0.5, 0.2312], ["N", 0.5, 0.8333, 0.2312], ["N", 0.5, 0.3333, 0.2312], ["N", 0.6667, 0.6667, 0.2312], ["N", 0.8333, 1.0, 0.2312], ["N", 0.6667, 0.1667, 0.2312], ["N", 0.8333, 0.5, 0.2312], ["N", 0.0, 0.8333, 0.2312], ["N", 1.0, 0.3333, 0.2312], ["H", 0.3333, 1.0, 0.2525], ["H", 0.1667, 0.1667, 0.2525], ["H", 0.3333, 0.5, 0.2525], ["H", 0.5, 0.8333, 0.2525], ["H", 0.6667, 0.6667, 0.2525], ["H", 0.6667, 0.1667, 0.2525], ["H", 0.8333, 0.5, 0.2525], ["H", 0.0, 0.8333, 0.2525], ["H", 1.0, 0.3333, 0.2525], ["Nb", 0.6216, 0.6589, 0.9396], ["Si", 0.8924, 0.7175, 0.6962], ["O", 0.6357, 0.8307, 0.9611], ["Si", 0.8688, 0.8968, 0.7416], ["O", 0.5301, 0.6361, 0.7951], ["O", 0.1193, 0.8134, 0.9616], ["O", 0.5462, 0.8595, 0.7259], ["O", 0.6402, 0.4152, 0.8667], ["O", 0.2341, 0.1095, 0.6775], ["O", 0.3331, 0.9445, 0.8304], ["O", 0.3813, 0.7058, 0.6251], ["O", 0.4141, 0.2316, 0.7306], ["O", 0.8398, 0.4297, 0.8306], ["O", 0.464, 0.344, 0.6701], ["O", 0.1113, 0.8861, 0.8617], ["O", 0.7768, 0.3045, 0.681], ["Nb", 0.9434, 0.1209, 0.8926], ["O", 0.7586, 0.1797, 0.7308], ["O", 0.5433, 0.5041, 0.7146], ["O", 0.2686, 0.6686, 0.8106], ["Nb", 0.3087, 0.7044, 0.8913], ["O", 0.5532, 0.4363, 0.7679], ["O", 0.2725, 0.1402, 0.8446], ["O", 0.9749, 0.9995, 0.9128], ["Si", 0.5205, 0.4244, 0.885], ["O", 0.839, 0.2103, 0.6291], ["O", 0.3583, 0.525, 0.6829], ["O", 0.4968, 0.5237, 0.9623], ["O", 0.8825, 0.2717, 0.8734], ["O", 0.7032, 0.3254, 0.9604], ["Si", 0.5385, 0.4938, 0.798], ["O", 0.8838, 0.771, 0.7275], ["Si", 0.2069, 0.9781, 0.8355], ["O", 0.1693, 0.8671, 0.6263], ["O", 0.9901, 0.6474, 0.6941], ["Nb", 0.6866, 0.0171, 0.7088], ["O", 0.6002, 0.1449, 0.9206], ["O", 0.993, 0.9917, 0.7637], ["O", 0.978, 0.4421, 0.9599], ["O", 0.4325, 0.1105, 0.6574], ["O", 0.7253, 0.8227, 0.7596], ["Nb", 0.9325, 0.3266, 0.8385], ["O", 0.4825, 0.8713, 0.7816], ["O", 0.1771, 0.3282, 0.9631], ["O", 0.1075, 0.2125, 0.8741], ["O", 0.8014, 0.1424, 0.9671], ["O", 0.6118, 0.8998, 0.8293], ["O", 0.39, 0.4097, 0.8677], ["Nb", 0.1453, 0.4502, 0.943], ["O", 0.6891, 0.0233, 0.6692], ["O", 0.7874, 0.6946, 0.9588], ["O", 0.2583, 0.933, 0.7211], ["O", 0.5472, 0.0038, 0.6267], ["O", 0.3991, 0.8131, 0.6774], ["O", 0.0264, 0.9957, 0.9641], ["Si", 0.757, 0.5061, 0.8428], ["O", 0.3971, 0.8809, 0.9095], ["O", 0.7477, 0.6164, 0.6798], ["Nb", 0.3642, 0.0847, 0.7038], ["Si", 0.7764, 0.9902, 0.8311], ["Si", 0.0194, 0.0153, 0.7974], ["O", 0.462, 0.2958, 0.9084], ["O", 0.6504, 0.296, 0.6279], ["Si", 0.7821, 0.3241, 0.716], ["O", 0.2396, 0.5247, 0.9083], ["O", 0.9739, 0.2865, 0.9217], ["O", 0.0012, 0.5129, 0.6244], ["O", 0.8701, 0.7098, 0.625], ["O", 0.866, 0.9398, 0.8126], ["O", 0.9397, 0.4365, 0.7255], ["O", 0.1289, 0.6761, 0.881], ["O", 0.8391, 0.9863, 0.7179], ["O", 0.5175, 0.7421, 0.9167], ["O", 0.881, 0.6437, 0.8583], ["Nb", 0.4076, 0.8274, 0.8198], ["O", 0.3954, 0.7315, 0.859], ["Nb", 0.4311, 0.1462, 0.9301], ["O", 0.9738, 0.8621, 0.6784], ["O", 0.5475, 0.0953, 0.6985], ["Nb", 0.5514, 0.5435, 0.6725], ["Nb", 0.5332, 0.7498, 0.7652], ["O", 0.1257, 0.3922, 0.8369], ["Si", 0.02, 0.7374, 0.8766], ["O", 0.2651, 0.6106, 0.9635], ["Nb", 0.629, 0.1656, 0.655], ["Nb", 0.3844, 0.677, 0.7029], ["Si", 0.3521, 0.2029, 0.6542], ["Nb", 0.0647, 0.9051, 0.9354], ["O", 0.1082, 0.1749, 0.8092], ["O", 0.1417, 0.3534, 0.6268], ["O", 0.6796, 0.8458, 0.6246], ["Si", 0.0507, 0.5488, 0.7039], ["O", 0.6051, 0.562, 0.9057], ["O", 0.3933, 0.1858, 0.9647], ["O", 0.6739, 0.531, 0.8177], ["O", 0.6835, 0.3781, 0.7285], ["O", 0.3126, 0.2185, 0.6233], ["O", 0.4033, 0.617, 0.7423], ["Nb", 0.2414, 0.2949, 0.8385], ["Nb", 0.7942, 0.2458, 0.9392], ["O", 0.0054, 0.0158, 0.6241], ["O", 0.8322, 0.1541, 0.8207], ["Nb", 0.5664, 0.9236, 0.9316], ["O", 0.5823, 0.7408, 0.6772], ["O", 0.9766, 0.7557, 0.9082], ["Si", 0.5453, 0.391, 0.735], ["O", 0.8269, 0.0015, 0.8638], ["O", 0.2053, 0.6352, 0.7162], ["O", 0.5375, 0.5409, 0.6323], ["O", 0.0646, 0.4563, 0.6784], ["O", 0.2464, 0.018, 0.9198], ["Nb", 0.5325, 0.8295, 0.6464], ["O", 0.3904, 0.3855, 0.8126], ["Nb", 0.0129, 0.8695, 0.6403], ["O", 0.1087, 0.9422, 0.808], ["O", 0.4853, 0.9736, 0.9619], ["O", 0.7457, 0.046, 0.9179], ["Nb", 0.0034, 0.3723, 0.6434]]}, "structure_after_r2scan": {"lattice_angstrom": [[9.567, 5.524, 0.0], [-9.567, 5.524, 0.0], [0.0, 0.0, 47.71]], "sites_fractional": [["Ga", 0.0017, 0.5044, 0.5861], ["Ga", 0.1722, 0.839, 0.5879], ["Ga", 0.0027, 0.0068, 0.5858], ["Ga", 0.1673, 0.3351, 0.5889], ["Ga", 0.3403, 0.6699, 0.5881], ["Ga", 0.3348, 0.173, 0.5877], ["Ga", 0.5069, 0.5056, 0.594], ["Ga", 0.6725, 0.8361, 0.5859], ["Ga", 0.507, 0.0005, 0.5881], ["Ga", 0.6676, 0.3322, 0.5898], ["Ga", 0.8362, 0.6708, 0.587], ["Ga", 0.8342, 0.171, 0.5892], ["N", 0.1725, 0.6714, 0.5752], ["N", 0.3408, 0.0062, 0.5758], ["N", 0.1689, 0.1725, 0.5737], ["N", 0.3384, 0.5003, 0.5768], ["N", 0.504, 0.8357, 0.5734], ["N", 0.5056, 0.3406, 0.5764], ["N", 0.6674, 0.6656, 0.5748], ["N", 0.8362, 0.0076, 0.5742], ["N", 0.6691, 0.1691, 0.5746], ["N", 0.8319, 0.5006, 0.5751], ["N", 0.0047, 0.8381, 0.5736], ["N", 0.0011, 0.336, 0.5743], ["Ga", 0.168, 0.6677, 0.5339], ["Ga", 0.3349, 0.0013, 0.5342], ["Ga", 0.1671, 0.168, 0.5334], ["Ga", 0.3349, 0.4995, 0.535], ["Ga", 0.5003, 0.8339, 0.5333], ["Ga", 0.5017, 0.3359, 0.535], ["Ga", 0.6656, 0.6651, 0.5341], ["Ga", 0.8337, 0.0017, 0.5335], ["Ga", 0.6673, 0.1672, 0.534], ["Ga", 0.8321, 0.4994, 0.5339], ["Ga", 0.0006, 0.8338, 0.5333], ["Ga", 0.0, 0.3327, 0.5338], ["N", 0.0, 0.5, 0.5202], ["N", 0.1667, 0.8333, 0.5202], ["N", 0.0, 0.0, 0.5202], ["N", 0.1667, 0.3333, 0.5202], ["N", 0.3333, 0.6667, 0.5202], ["N", 0.3333, 0.1667, 0.5202], ["N", 0.5, 0.5, 0.5202], ["N", 0.6667, 0.8333, 0.5202], ["N", 0.5, 0.0, 0.5202], ["N", 0.6667, 0.3333, 0.5202], ["N", 0.8333, 0.6667, 0.5202], ["N", 0.8333, 0.1667, 0.5202], ["Ga", 0.0, 0.5, 0.4792], ["Ga", 0.1667, 0.8333, 0.4792], ["Ga", 0.0, 0.0, 0.4792], ["Ga", 0.1667, 0.3333, 0.4792], ["Ga", 0.3333, 0.6667, 0.4792], ["Ga", 0.3333, 0.1667, 0.4792], ["Ga", 0.5, 0.5, 0.4792], ["Ga", 0.6667, 0.8333, 0.4792], ["Ga", 0.5, 0.0, 0.4792], ["Ga", 0.6667, 0.3333, 0.4792], ["Ga", 0.8333, 0.6667, 0.4792], ["Ga", 0.8333, 0.1667, 0.4792], ["N", 0.1667, 0.6667, 0.4658], ["N", 0.3333, 1.0, 0.4658], ["N", 0.1667, 0.1667, 0.4658], ["N", 0.3333, 0.5, 0.4658], ["N", 0.5, 0.8333, 0.4658], ["N", 0.5, 0.3333, 0.4658], ["N", 0.6667, 0.6667, 0.4658], ["N", 0.8333, 1.0, 0.4658], ["N", 0.6667, 0.1667, 0.4658], ["N", 0.8333, 0.5, 0.4658], ["N", 0.0, 0.8333, 0.4658], ["N", 1.0, 0.3333, 0.4658], ["Ga", 0.1667, 0.6667, 0.4248], ["Ga", 0.3333, 1.0, 0.4248], ["Ga", 0.1667, 0.1667, 0.4248], ["Ga", 0.3333, 0.5, 0.4248], ["Ga", 0.5, 0.8333, 0.4248], ["Ga", 0.5, 0.3333, 0.4248], ["Ga", 0.6667, 0.6667, 0.4248], ["Ga", 0.8333, 1.0, 0.4248], ["Ga", 0.6667, 0.1667, 0.4248], ["Ga", 0.8333, 0.5, 0.4248], ["Ga", 0.0, 0.8333, 0.4248], ["Ga", 1.0, 0.3333, 0.4248], ["N", 0.0, 0.5, 0.4114], ["N", 0.1667, 0.8333, 0.4114], ["N", 0.0, 0.0, 0.4114], ["N", 0.1667, 0.3333, 0.4114], ["N", 0.3333, 0.6667, 0.4114], ["N", 0.3333, 0.1667, 0.4114], ["N", 0.5, 0.5, 0.4114], ["N", 0.6667, 0.8333, 0.4114], ["N", 0.5, 0.0, 0.4114], ["N", 0.6667, 0.3333, 0.4114], ["N", 0.8333, 0.6667, 0.4114], ["N", 0.8333, 0.1667, 0.4114], ["Ga", 0.0, 0.5, 0.3703], ["Ga", 0.1667, 0.8333, 0.3703], ["Ga", 0.0, 0.0, 0.3703], ["Ga", 0.1667, 0.3333, 0.3703], ["Ga", 0.3333, 0.6667, 0.3703], ["Ga", 0.3333, 0.1667, 0.3703], ["Ga", 0.5, 0.5, 0.3703], ["Ga", 0.6667, 0.8333, 0.3703], ["Ga", 0.5, 0.0, 0.3703], ["Ga", 0.6667, 0.3333, 0.3703], ["Ga", 0.8333, 0.6667, 0.3703], ["Ga", 0.8333, 0.1667, 0.3703], ["N", 0.1667, 0.6667, 0.3569], ["N", 0.3333, 1.0, 0.3569], ["N", 0.1667, 0.1667, 0.3569], ["N", 0.3333, 0.5, 0.3569], ["N", 0.5, 0.8333, 0.3569], ["N", 0.5, 0.3333, 0.3569], ["N", 0.6667, 0.6667, 0.3569], ["N", 0.8333, 1.0, 0.3569], ["N", 0.6667, 0.1667, 0.3569], ["N", 0.8333, 0.5, 0.3569], ["N", 0.0, 0.8333, 0.3569], ["N", 1.0, 0.3333, 0.3569], ["H", 0.3333, 1.0, 0.3355], ["H", 0.1667, 0.1667, 0.3355], ["H", 0.3333, 0.5, 0.3355], ["H", 0.5, 0.8333, 0.3355], ["H", 0.6667, 0.6667, 0.3355], ["H", 0.6667, 0.1667, 0.3355], ["H", 0.8333, 0.5, 0.3355], ["H", 0.0, 0.8333, 0.3355], ["H", 1.0, 0.3333, 0.3355], ["Ga", 0.9965, 0.4956, 0.9987], ["Ga", 0.1577, 0.8261, 0.9996], ["Ga", 0.9991, 0.9944, 0.0007], ["Ga", 0.1663, 0.3275, 0.0015], ["Ga", 0.326, 0.6608, 0.9999], ["Ga", 0.3368, 0.1638, 0.9996], ["Ga", 0.4958, 0.4985, 0.0015], ["Ga", 0.6635, 0.8315, 0.0005], ["Ga", 0.496, 0.9965, 0.9994], ["Ga", 0.6685, 0.3325, 0.9992], ["Ga", 0.827, 0.6675, 0.9974], ["Ga", 0.8276, 0.1595, 0.0031], ["N", 0.1605, 0.6613, 0.0132], ["N", 0.3281, 0.9932, 0.0129], ["N", 0.1691, 0.1623, 0.0132], ["N", 0.3301, 0.4971, 0.0143], ["N", 0.4944, 0.8288, 0.0128], ["N", 0.502, 0.3337, 0.0128], ["N", 0.663, 0.6652, 0.0136], ["N", 0.8319, 0.995, 0.014], ["N", 0.6614, 0.1635, 0.014], ["N", 0.8333, 0.5029, 0.0119], ["N", 0.9924, 0.8258, 0.014], ["N", 0.9973, 0.3287, 0.0134], ["Ga", 0.1656, 0.6661, 0.0541], ["Ga", 0.3324, 0.9986, 0.054], ["Ga", 0.1674, 0.166, 0.0544], ["Ga", 0.3332, 0.5002, 0.0548], ["Ga", 0.499, 0.8328, 0.0541], ["Ga", 0.5006, 0.3333, 0.0541], ["Ga", 0.6673, 0.6668, 0.0544], ["Ga", 0.8334, 0.9989, 0.0548], ["Ga", 0.6652, 0.1664, 0.0547], ["Ga", 0.8339, 0.5016, 0.0535], ["Ga", 0.9986, 0.8315, 0.0543], ["Ga", 0.0001, 0.3337, 0.0545], ["N", 0.0, 0.5, 0.0679], ["N", 0.1667, 0.8333, 0.0679], ["N", 0.0, 0.0, 0.0679], ["N", 0.1667, 0.3333, 0.0679], ["N", 0.3333, 0.6667, 0.0679], ["N", 0.3333, 0.1667, 0.0679], ["N", 0.5, 0.5, 0.0679], ["N", 0.6667, 0.8333, 0.0679], ["N", 0.5, 0.0, 0.0679], ["N", 0.6667, 0.3333, 0.0679], ["N", 0.8333, 0.6667, 0.0679], ["N", 0.8333, 0.1667, 0.0679], ["Ga", 0.0, 0.5, 0.1089], ["Ga", 0.1667, 0.8333, 0.1089], ["Ga", 0.0, 0.0, 0.1089], ["Ga", 0.1667, 0.3333, 0.1089], ["Ga", 0.3333, 0.6667, 0.1089], ["Ga", 0.3333, 0.1667, 0.1089], ["Ga", 0.5, 0.5, 0.1089], ["Ga", 0.6667, 0.8333, 0.1089], ["Ga", 0.5, 0.0, 0.1089], ["Ga", 0.6667, 0.3333, 0.1089], ["Ga", 0.8333, 0.6667, 0.1089], ["Ga", 0.8333, 0.1667, 0.1089], ["N", 0.1667, 0.6667, 0.1223], ["N", 0.3333, 1.0, 0.1223], ["N", 0.1667, 0.1667, 0.1223], ["N", 0.3333, 0.5, 0.1223], ["N", 0.5, 0.8333, 0.1223], ["N", 0.5, 0.3333, 0.1223], ["N", 0.6667, 0.6667, 0.1223], ["N", 0.8333, 1.0, 0.1223], ["N", 0.6667, 0.1667, 0.1223], ["N", 0.8333, 0.5, 0.1223], ["N", 0.0, 0.8333, 0.1223], ["N", 1.0, 0.3333, 0.1223], ["Ga", 0.1667, 0.6667, 0.1633], ["Ga", 0.3333, 1.0, 0.1633], ["Ga", 0.1667, 0.1667, 0.1633], ["Ga", 0.3333, 0.5, 0.1633], ["Ga", 0.5, 0.8333, 0.1633], ["Ga", 0.5, 0.3333, 0.1633], ["Ga", 0.6667, 0.6667, 0.1633], ["Ga", 0.8333, 1.0, 0.1633], ["Ga", 0.6667, 0.1667, 0.1633], ["Ga", 0.8333, 0.5, 0.1633], ["Ga", 0.0, 0.8333, 0.1633], ["Ga", 1.0, 0.3333, 0.1633], ["N", 0.0, 0.5, 0.1767], ["N", 0.1667, 0.8333, 0.1767], ["N", 0.0, 0.0, 0.1767], ["N", 0.1667, 0.3333, 0.1767], ["N", 0.3333, 0.6667, 0.1767], ["N", 0.3333, 0.1667, 0.1767], ["N", 0.5, 0.5, 0.1767], ["N", 0.6667, 0.8333, 0.1767], ["N", 0.5, 0.0, 0.1767], ["N", 0.6667, 0.3333, 0.1767], ["N", 0.8333, 0.6667, 0.1767], ["N", 0.8333, 0.1667, 0.1767], ["Ga", 0.0, 0.5, 0.2177], ["Ga", 0.1667, 0.8333, 0.2177], ["Ga", 0.0, 0.0, 0.2177], ["Ga", 0.1667, 0.3333, 0.2177], ["Ga", 0.3333, 0.6667, 0.2177], ["Ga", 0.3333, 0.1667, 0.2177], ["Ga", 0.5, 0.5, 0.2177], ["Ga", 0.6667, 0.8333, 0.2177], ["Ga", 0.5, 0.0, 0.2177], ["Ga", 0.6667, 0.3333, 0.2177], ["Ga", 0.8333, 0.6667, 0.2177], ["Ga", 0.8333, 0.1667, 0.2177], ["N", 0.1667, 0.6667, 0.2312], ["N", 0.3333, 1.0, 0.2312], ["N", 0.1667, 0.1667, 0.2312], ["N", 0.3333, 0.5, 0.2312], ["N", 0.5, 0.8333, 0.2312], ["N", 0.5, 0.3333, 0.2312], ["N", 0.6667, 0.6667, 0.2312], ["N", 0.8333, 1.0, 0.2312], ["N", 0.6667, 0.1667, 0.2312], ["N", 0.8333, 0.5, 0.2312], ["N", 0.0, 0.8333, 0.2312], ["N", 1.0, 0.3333, 0.2312], ["H", 0.3333, 1.0, 0.2525], ["H", 0.1667, 0.1667, 0.2525], ["H", 0.3333, 0.5, 0.2525], ["H", 0.5, 0.8333, 0.2525], ["H", 0.6667, 0.6667, 0.2525], ["H", 0.6667, 0.1667, 0.2525], ["H", 0.8333, 0.5, 0.2525], ["H", 0.0, 0.8333, 0.2525], ["H", 1.0, 0.3333, 0.2525], ["Nb", 0.6201, 0.6416, 0.9385], ["Si", 0.8945, 0.7041, 0.6965], ["O", 0.6481, 0.8261, 0.9616], ["Si", 0.8756, 0.8859, 0.7409], ["O", 0.5727, 0.6258, 0.7924], ["O", 0.1194, 0.8067, 0.9621], ["O", 0.5554, 0.8544, 0.7264], ["O", 0.6698, 0.4002, 0.8683], ["O", 0.2425, 0.0985, 0.6781], ["O", 0.3374, 0.9106, 0.8294], ["O", 0.3868, 0.6973, 0.6254], ["O", 0.4377, 0.2173, 0.7305], ["O", 0.8595, 0.4114, 0.8288], ["O", 0.4707, 0.3307, 0.6701], ["O", 0.121, 0.875, 0.86], ["O", 0.8117, 0.2922, 0.6782], ["Nb", 0.9756, 0.1299, 0.8904], ["O", 0.7723, 0.1675, 0.7287], ["O", 0.5527, 0.4888, 0.7152], ["O", 0.3556, 0.6603, 0.8048], ["Nb", 0.3399, 0.7185, 0.895], ["O", 0.5889, 0.4189, 0.7673], ["O", 0.2928, 0.1214, 0.8411], ["O", 0.0308, 0.0294, 0.9123], ["Si", 0.5365, 0.3883, 0.8856], ["O", 0.8324, 0.1999, 0.6284], ["O", 0.3698, 0.5203, 0.6849], ["O", 0.4923, 0.5185, 0.9623], ["O", 0.9162, 0.2642, 0.8698], ["O", 0.7181, 0.3361, 0.9619], ["Si", 0.5703, 0.4804, 0.7966], ["O", 0.8796, 0.7524, 0.7278], ["Si", 0.2209, 0.9566, 0.8334], ["O", 0.1665, 0.8596, 0.6263], ["O", 0.9935, 0.636, 0.6956], ["Nb", 0.6972, 0.003, 0.7073], ["O", 0.6481, 0.1482, 0.9206], ["O", 0.0068, 0.978, 0.7619], ["O", 0.992, 0.4516, 0.9599], ["O", 0.4353, 0.0959, 0.6556], ["O", 0.7355, 0.8264, 0.7596], ["Nb", 0.9562, 0.3103, 0.8338], ["O", 0.5298, 0.8967, 0.7835], ["O", 0.185, 0.3304, 0.9627], ["O", 0.1366, 0.2181, 0.8708], ["O", 0.7979, 0.1306, 0.9642], ["O", 0.6404, 0.878, 0.8316], ["O", 0.4139, 0.3778, 0.8662], ["Nb", 0.1581, 0.4547, 0.9422], ["O", 0.6972, 0.0059, 0.6678], ["O", 0.7815, 0.6747, 0.9586], ["O", 0.2804, 0.9204, 0.7184], ["O", 0.5525, 0.9922, 0.6261], ["O", 0.4094, 0.8059, 0.678], ["O", 0.0098, 0.9773, 0.9634], ["Si", 0.7812, 0.4874, 0.8434], ["O", 0.4392, 0.9078, 0.9106], ["O", 0.7521, 0.604, 0.6794], ["Nb", 0.3797, 0.0762, 0.702], ["Si", 0.8067, 0.9749, 0.8307], ["Si", 0.0389, 0.9963, 0.7955], ["O", 0.4842, 0.2513, 0.9065], ["O", 0.6522, 0.2898, 0.6282], ["Si", 0.8043, 0.3127, 0.7131], ["O", 0.2579, 0.5268, 0.9086], ["O", 0.9846, 0.2926, 0.9211], ["O", 0.9913, 0.5003, 0.6248], ["O", 0.8681, 0.7021, 0.6248], ["O", 0.8886, 0.9177, 0.8118], ["O", 0.9599, 0.4222, 0.7243], ["O", 0.1574, 0.6948, 0.8882], ["O", 0.8509, 0.9746, 0.7163], ["O", 0.5276, 0.7401, 0.9172], ["O", 0.9099, 0.6215, 0.8589], ["Nb", 0.4486, 0.826, 0.8198], ["O", 0.4052, 0.7338, 0.861], ["Nb", 0.4405, 0.1025, 0.9314], ["O", 0.9787, 0.8502, 0.6792], ["O", 0.5707, 0.0986, 0.6947], ["Nb", 0.554, 0.5295, 0.6734], ["Nb", 0.5446, 0.7437, 0.7677], ["O", 0.147, 0.3787, 0.8309], ["Si", 0.0378, 0.7342, 0.8779], ["O", 0.2771, 0.6177, 0.9625], ["Nb", 0.6373, 0.1521, 0.653], ["Nb", 0.3944, 0.6744, 0.7045], ["Si", 0.3572, 0.1901, 0.654], ["Nb", 0.0669, 0.8987, 0.935], ["O", 0.129, 0.1561, 0.807], ["O", 0.1275, 0.3419, 0.6269], ["O", 0.6854, 0.8359, 0.6238], ["Si", 0.0672, 0.5479, 0.7044], ["O", 0.598, 0.5246, 0.9076], ["O", 0.3969, 0.1696, 0.9627], ["O", 0.6963, 0.5125, 0.8187], ["O", 0.7057, 0.3715, 0.7232], ["O", 0.3122, 0.2097, 0.6238], ["O", 0.4199, 0.6152, 0.7438], ["Nb", 0.2667, 0.2783, 0.8354], ["Nb", 0.8138, 0.2675, 0.9404], ["O", 0.0042, 0.0074, 0.6244], ["O", 0.8506, 0.1315, 0.8181], ["Nb", 0.612, 0.935, 0.9323], ["O", 0.5941, 0.7334, 0.678], ["O", 0.9724, 0.7569, 0.9069], ["Si", 0.5676, 0.377, 0.7339], ["O", 0.8685, 0.9977, 0.8626], ["O", 0.2178, 0.6361, 0.7185], ["O", 0.5362, 0.5322, 0.633], ["O", 0.0901, 0.4741, 0.6769], ["O", 0.2543, 0.9919, 0.9208], ["Nb", 0.5415, 0.814, 0.6468], ["O", 0.4166, 0.3741, 0.8102], ["Nb", 0.0104, 0.8602, 0.6406], ["O", 0.1272, 0.9213, 0.8052], ["O", 0.5004, 0.9934, 0.9606], ["O", 0.7703, 0.0074, 0.9131], ["Nb", 0.9957, 0.3654, 0.6454]]}, "definitions": "The barrier for holes is the channel's valence edge less the insulator's, and that for electrons is the insulator's conduction edge less the channel's. By our own rule, the glass's valence edge passes over one filled level for every 20 anions, which in oxides usually puts it 0.2 to 0.7 eV under the highest, and with nitrogen can put it further. Its conduction edge passes over up to as many empty levels that are spread over fewer than ten atoms.", "run_times": ["r²SCAN and HSE06 on the channel's crystal (4 atoms): 11 s on 16 vCPUs (Intel Xeon).", "melt, quench and vibrations of the glass with PET-MAD, 6 runs (99 atoms): 994 to 1,351 s each on 4 vCPUs (Intel Xeon).", "r²SCAN relaxation of the glass in the DFT code, 6 runs (99 atoms): 236 to 1,451 s each on 16 vCPUs (AMD EPYC, Intel Xeon).", "levels of the glass in the DFT code, once with HSE06 and twice with dielectric-dependent PBE0, 6 runs (99 atoms): 234 to 504 s each on 16 vCPUs (AMD EPYC, Intel Xeon).", "melt and quench of the insulator on the channel with PET-MAD, 10 runs (286 atoms): 634 to 1,940 s each on 16 vCPUs (AMD EPYC, Intel Xeon).", "r²SCAN relaxation of the stack in the DFT code, 10 runs (376 atoms): 416 to 824 s each on 16 vCPUs (AMD EPYC, Intel Xeon)."]}